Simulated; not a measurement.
{"formula": "TiV2O6", "space_group": "Cm", "property": "relaxed structure and formation energy", "method": {"name": "r²SCAN+U (U = 1.4 eV on Ti and 1 eV on V)", "program": "dft", "known_error": "On oxides and halides with a U in our tests, it missed measured formation enthalpies by 0.03 eV per atom and volumes by 1% on average. Its competing phases and elements may have used one too. Put on one zero, their energies agreed within 0.13 meV per atom in nine of ten, but about one magnetic run in fifty ended in another state."}, "notes": ["A learned potential took the relaxation's first steps, and DFT finished it. No distortion of lower symmetry was looked for, except any that an order of spins or orbitals brings, so the crystal may be unstable against one.", "The hull is built from a list of measured and predicted phases of these elements, in the same method. Most of those were relaxed by a learned potential and then loosely by DFT, which in a few left the potential's cell as it was.", "The energies of the metals with a U, and of O₂, F₂ and Cl₂, each have a shift that is fitted to measured formation enthalpies.", "A label such as V1 counts that element's sites, in the structure's order.", "The formation energy is relative to Ti's fitted energy, V's fitted energy and O₂'s fitted energy.", "Our list of phases has no other structure of this formula, so none was compared.", "Its gap is called direct or indirect in the zone of the magnetic cell, which is twice as large as the crystal's primitive cell and folds its bands.", "In our tests on six oxides and oxyhalides of Ti or V with one d electron, the gap in r²SCAN with a U was 0.1 to 0.7 eV too narrow in three, but about 0.8 too wide in the three whose measured gaps are only 0.1 to 0.2 eV.", "r²SCAN+U can choose the wrong magnetic order, or give one to a crystal that really has none.", "A U can give moments to a compound with one d electron that really has none, as it does the metal SrVO₃, and VO₂, whose ions really pair."], "caution": "Some of these results are doubtful; see the notes after them.", "values": {"formation_energy_eV_per_atom": -2.653, "energy_above_hull_meV_per_atom": 91, "band_gap_eV": 1.1, "gap_is_direct": false, "least_direct_gap_eV": 1.2, "density_g_per_cm3": 4.15, "volume_Å3_per_atom": 10.93, "magnetic_order": "antiferromagnetic", "kind_of_order_is_decided_in_this_method": false, "net_moment_μB_per_formula_unit": 0.0, "dimensions_of_bonding": 3, "is_polar": true, "nearest_neighbours_Å": {"V–O": 1.68, "Ti–O": 1.81}, "neighbours": {"Ti": "6 O at 1.81 to 2.20 Å [TiO₆ octahedron, uneven bonds, angles 77 to 120°]", "V1": "6 O (1 at 1.68 and 5 at 1.95 to 2.19 Å) [VO₆ octahedron, uneven bonds, angles 77 to 120°]", "V2": "6 O at 1.79 to 2.10 Å [VO₆ octahedron, uneven bonds, angles 81 to 106°]", "O1": "1 V at 1.68 Å and 1 Ti at 2.00 Å (V–O–Ti 99°)", "O2": "3 V (2 at 1.95 and 1 at 1.96 Å) and 1 Ti at 2.20 Å", "O3": "1 V at 1.92 Å and 2 Ti at 1.97 Å", "O4": "3 V (1 at 1.90 and 2 at 1.95 Å)", "O5": "2 V at 1.79 and 2.19 Å and 1 Ti at 1.99 Å", "O6": "1 Ti at 1.81 Å and 2 V at 1.98 and 2.10 Å"}, "shortest_distances_of_other_pairs_Å": {"Ti–V": 2.81, "V–V": 2.95, "Ti–Ti": 3.83}, "lowest_mixture_of_other_formulas": [{"formula": "VO2", "space_group": "P2_1/c", "share_of_atoms": 0.667, "formation_energy_eV_per_atom": -2.465, "structure_is_from": "our own calculations"}, {"formula": "TiO2", "space_group": "I4_1/amd", "share_of_atoms": 0.333, "formation_energy_eV_per_atom": -3.301, "structure_is_from": "the Materials Project"}], "energy_above_that_mixture_meV_per_atom": 91}, "structure": {"cell": {"a": 9.202, "b": 3.829, "c": 5.902, "beta": 108.9}, "sites": [["Ti", "2a", 0, 0, 0], ["V", "2a", 0.077, 0, 0.5767], ["V", "2a", 0.726, 0, 0.3418], ["O", "2a", 0.176, 0, 0.8713], ["O", "2a", 0.1883, 0, 0.3442], ["O", "2a", 0.5487, 0, 0.0601], ["O", "2a", 0.59, 0, 0.5251], ["O", "2a", 0.8877, 0, 0.2372], ["O", "2a", 0.8936, 0, 0.6829]], "relaxed_in": "r²SCAN+U (U = 1.4 eV on Ti and 1 eV on V)", "before_relaxation": {"source": "a calculated one from the Alexandria database", "space_group": "Cm", "cell": {"a": 9.423, "b": 3.885, "c": 5.961, "beta": 108.9}, "sites": [["Ti", "2a", 0, 0, 0], ["V", "2a", 0.0681, 0, 0.5713], ["V", "2a", 0.7237, 0, 0.3458], ["O", "2a", 0.1672, 0, 0.8749], ["O", "2a", 0.1852, 0, 0.3491], ["O", "2a", 0.546, 0, 0.065], ["O", "2a", 0.5882, 0, 0.529], ["O", "2a", 0.8878, 0, 0.2445], ["O", "2a", 0.888, 0, 0.6879]]}}, "notes_on_the_results": {"notes": ["The lowest orders lie so close that the rougher and the final runs rank them differently, so the kind of order isn't decided.", "Through its 6 O, Ti shares edges with 4 V, and corners with 2 Ti (Ti–O–Ti 152°) and 2 V. Through its 6 O, V1 shares edges with 2 Ti and 3 V, and corners with 2 V (V–O–V 159°). Through its 6 O, V2 shares edges with 2 Ti and 3 V, and corners with 2 Ti and 2 V (V–O–V 159°).", "The TiO₂ in the mixture lies 8 meV per atom below its usual form, which is in space group P4_2/mnm (COD 9001681).", "Occupations of the d shells' natural orbitals, out of 1 for each spin, with U = 1.4 eV on Ti and 1 eV on V: Ti, majority 0.28, 0.27, 0.21, 0.17, 0.15 and minority 0.28, 0.27, 0.19, 0.17, 0.15; V1, majority 0.97, 0.37, 0.28, 0.27, 0.22 and minority 0.32, 0.27, 0.22, 0.19, 0.11; V2, majority 0.98, 0.36, 0.29, 0.24, 0.23 and minority 0.31, 0.27, 0.20, 0.18, 0.10.", "The electrons with a U may settle in several states, and this is the lowest that a search found in this cell."]}, "run_times": {"relaxation_and_ground_state": ["The learned potential PET-OMat, first guess at the structure, which DFT may not use (9 atoms): 7 s on 4 vCPUs (Intel Xeon).", "r²SCAN+U single point, 11 runs: from 6 s (9 atoms, 100 k-points, spin-polarised) to 28 s (9 atoms, 400 k-points, spin-polarised) on 4 vCPUs, summing to 3.0 min.", "r²SCAN+U single point, 11 runs (18 atoms, spin-polarised): from 9 s (100 k-points, light settings) to 31 s (200 k-points) on 16 vCPUs (AMD EPYC), summing to 2.8 min.", "r²SCAN+U search for the lowest filling of the orbitals, 2 runs (spin-polarised, light settings): 21 s (18 atoms, 12 k-points) and 24 s (9 atoms, 30 k-points) on 4 vCPUs.", "r²SCAN+U relaxation (9 atoms, 200 k-points, spin-polarised, 8 steps): 32 s on 4 vCPUs (AMD EPYC 9R45).", "r²SCAN+U relaxation (18 atoms, 48 k-points, spin-polarised, 7 steps): 23 s on 16 vCPUs (AMD EPYC).", "r²SCAN+U single point with band energies, 2 runs (18 atoms, 200 k-points, spin-polarised): 27 s (bands at 55 k-points) and 47 s (bands at 198 k-points) on 16 vCPUs (AMD EPYC).", "Together these used 89 vCPU-minutes."]}}